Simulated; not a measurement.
{"formula": "BaO", "space_group": "Fm-3m", "property": "the electronic and static permittivities, Born charges and optical vibrations at Γ", "method": {"name": "the dielectric response, starting from the crystal as relaxed in PBEsol", "program": "our DFT code", "run_in": "PBEsol", "as_run": ["Our DFT code calculated the response to a field and the vibrations at Γ by perturbation theory in PBEsol, for the relaxed crystal."], "by_quantity": ["birefringence: PBEsol, of the electrons alone, at long wavelengths; in size", "refractive index: PBEsol, of the electrons alone, at long wavelengths"], "in_general": "Perturbation theory gives the electronic permittivity and, except in most magnets, the Born charges. Where it can't take the ground state's functional, another stands in. Harmonic vibrations give the ions' part. Against measurements, r²SCAN's electronic permittivity was typically 5% off (HSE06's 2%), at worst 31% high or 66% low, and the top frequency 3%. Across 120 crystals, r²SCAN's static permittivity was typically 4% off below 20, and 21% above. Our DFT code gives the electrons' response and force constants. A repeat uses VASP. Our own scripts take slopes where runs give only forces or Berry phases, impose symmetry and sum rules, find the modes, and apply Gonze and Lee's formulas."}, "notes": ["Our DFT code calculated the response to a field and the vibrations at Γ by perturbation theory in PBEsol, for the relaxed crystal."], "values": {"electronic_permittivity": 4.28, "static_permittivity": 111.5, "refractive_index": 2.069, "birefringence": 0, "lowest_optical_vibration_at_Γ_in_cm⁻¹": 77, "highest_vibration_at_Γ_without_the_longitudinal_shift_in_cm⁻¹": 77, "highest_vibration_at_Γ_with_the_longitudinal_shift_in_cm⁻¹": 394}, "structure": {"cell": {"a": 5.49}, "sites": [["Ba", "4a", 0, 0, 0], ["O", "4b", 0.5, 0.5, 0.5]], "relaxed_in": "PBEsol", "starting_structure": "a measured one from the Crystallography Open Database"}, "notes_on_the_results": {"notes": ["Electronic permittivity ε∞, with the ions held: 4.28. Well below the gap and above the vibrations, the mean gives a refractive index of 2.069.", "Born charges in e, as means over directions: Ba +2.78, O −2.78.", "Static permittivity, with the ions free and the cell held: 111. The ions' part comes from the vibration at 77 cm⁻¹, whose kinetic energy is 90% O and 10% Ba.", "Optical vibrations at Γ, without the longitudinal shift, in cm⁻¹: 77* (×3). Those marked * are infrared-active. With the field that a long polar wave brings, the highest frequency in any direction is 394 cm⁻¹."]}, "run_times": {"this_calculation": ["Our DFT code, PBEsol DFPT Γ-point phonons, permittivity and Born charges with their ground state (2 atoms, 7×7×7 k-mesh, 8×8×8 k-mesh for the field's response in a reduced basis): 6 s on 4 vCPUs (Intel Xeon)."]}}